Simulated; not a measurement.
{"formula": "Ti4IrC2", "space_group": "Cmcm", "property": "electric field gradients and quadrupole couplings", "method": {"name": "r²SCAN", "program": "dft", "known_error": "These runs use's own PAW data, which differ from the ground state's."}, "notes": ["The gradients are for atoms at rest. Vzz is the tensor's principal value of largest size. A coupling is the size of eQVzz/h, for the isotope's tabulated quadrupole moment Q (Stone, IAEA, INDC(NDS)-0833, 2021). A site's number counts its element's sites in the structure's order.", "Spin–orbit coupling is left out, which can move the gradients at and beside Ir. In our tests it moved some heavy elements' by next to nothing, and Bi's in Bi₂Se₃ by over half."], "caution": "Some of these results are doubtful; see the notes after them.", "values": {"sites": {"Ti1": {"Vzz_1e21_V_per_m2": 7.3, "asymmetry": 0.09, "isotope": "49Ti", "quadrupole_coupling_size_MHz": 43.6, "highest_NQR_line_MHz": 9.34}, "Ti2": {"Vzz_1e21_V_per_m2": -3.44, "asymmetry": 0.48, "isotope": "49Ti", "quadrupole_coupling_size_MHz": 20.5, "highest_NQR_line_MHz": 4.29}, "Ti3": {"Vzz_1e21_V_per_m2": 2.26, "asymmetry": 0.1, "isotope": "49Ti", "quadrupole_coupling_size_MHz": 13.5, "highest_NQR_line_MHz": 2.89}, "Ir": {"Vzz_1e21_V_per_m2": -27.3, "asymmetry": 0.17, "Vzz_axis": "along c", "isotope": "191Ir", "quadrupole_coupling_size_MHz": 538, "highest_NQR_line_MHz": 271}, "C": {"Vzz_1e21_V_per_m2": 0.21, "asymmetry": 0.56}}}, "structure": {"cell": {"a": 3.072, "b": 10.494, "c": 11.222}, "sites": [["Ti", "4a", 0, 0, 0], ["Ti", "4c", 0, 0.4233, 0.25], ["Ti", "8f", 0, 0.2665, 0.6048], ["Ir", "4c", 0, 0.1096, 0.25], ["C", "8f", 0, 0.3658, 0.0594]], "relaxed_in": "r²SCAN", "starting_structure": "a calculated one from the Alexandria database"}, "ground_state": {"method": "r²SCAN", "program": "dft", "energy_above_hull_meV_per_atom": 68, "magnetic_order": "none"}, "notes_on_the_results": {"notes": ["By Löwdin's projections in the DFT code, Ir's d orbitals hold 7.98 electrons, and dxy + dx²−y² − (dxz + dyz)/2 − dz² is −0.10, with z along the axis of Vzz. These counts move charge from anions to cations, so they compare only between sites with like neighbours, and to about 0.03 electron. A positive imbalance makes Vzz more positive, but uneven p orbitals, which aren't counted, often outweigh it.", "The gradient at Ir is less sure than the known error says.", "At Ti1, Ti2, Ti3 and C, a coarser mesh of k-points may change the gradient by up to a quarter, or by 0.04 × 10²¹ V/m² where it is small."]}, "run_times": {"this_property": ["r²SCAN single point with electric field gradients (14 atoms, 1,176 k-points): 2.5 min on 4 vCPUs (Intel Xeon).", "r²SCAN single point with electric field gradients on a coarser k-mesh as a check (14 atoms, 576 k-points): 1.7 min on 4 vCPUs (Intel Xeon).", "r²SCAN single point (14 atoms, 576 k-points): 12 s on 16 vCPUs (AMD EPYC).", "Together these used 20 vCPU-minutes."]}}